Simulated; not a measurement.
{"formula": "Pt2O3F2", "space_group": "P-1", "property": "magnetic moments under pressure", "method": {"name": "r²SCAN, from cells of slightly less and more volume with the shape and atoms relaxed, at 0 K", "program": "dft", "known_error": "In our tests of r²SCAN on three strongly magnetic metals, the net moment's fall with pressure was within 12% of the measured one in two of them, but three times too small in YFe₂, and in 29 crystals whose d ln m/d ln V was 1 or more, another meta-GGA found no magnetic order in half, and typically differed by a factor of two in the rest."}, "notes": ["The values leave out spin–orbit coupling.", "The remaining notes are on the crystal's structure and ground state.", "Without a U, r²SCAN can turn an insulating oxide or halide with moments into a metal.", "r²SCAN can give a metal moments that are too large, or that the real one lacks, and can choose the wrong order."], "caution": "The crystal's structure or ground state is in some doubt; see the notes after the results.", "values": {"log_moment_slope_with_log_volume": null, "hydrostatic_bulk_modulus_GPa": 132}, "structure": {"cell": {"a": 4.627, "b": 5.489, "c": 6.726, "alpha": 79.12, "beta": 70.67, "gamma": 89.03}, "sites": [["Pt", "2i", 0.091, 0.2189, 0.3027], ["Pt", "2i", 0.3935, 0.3028, 0.7019], ["O", "2i", 0.0004, 0.5542, 0.1948], ["O", "2i", 0.1938, 0.8607, 0.3996], ["O", "2i", 0.4084, 0.3565, 0.3987], ["F", "2i", 0.189, 0.9527, 0.8068], ["F", "2i", 0.4188, 0.2537, 0.0019]], "relaxed_in": "r²SCAN", "starting_structure": "a calculated one from the Open Quantum Materials Database"}, "ground_state": {"method": "r²SCAN", "program": "dft", "energy_above_hull_meV_per_atom": 79, "magnetic_order": "ferromagnetic", "kind_of_order_is_decided_in_this_method": false}, "notes_on_the_results": {"notes": ["With 2% less and more volume (steps of 0.02 in ln V), and the shape and atoms relaxed, in the same magnetic order, the pressure changes by +2.78 and −2.51 GPa, which is a bulk modulus of 132 GPa. Each 1% of volume changes a by 0.42%, b by 0.30% and c by 0.28%, and the angles too.", "The moments are too weak for a slope, at 0.016 μB per atom. From the squeezed cell to the stretched one, the integral of the spin density's size is 0.009, 0.016 and 0.023 μB per atom.", "The remaining notes are on the crystal's structure and ground state.", "The magnetic order is undecided, since the lowest states are too close to rank with confidence.", "Spin–orbit coupling takes the ground state's density of states at the Fermi level from 0.30 to 0.16 per eV per atom.", "The moments vanish in a run with spin–orbit coupling, so the magnetic order that is given may exist only without it."]}, "run_times": {"this_property": ["r²SCAN relaxation in a fixed cell, 9 runs (14 atoms, 630 k-points, spin-polarised): from 69 s (3 steps) to 2.7 min (6 steps) on 16 vCPUs (AMD EPYC), summing to 18 min."]}}